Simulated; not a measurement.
{"formula": "Cs3CeBi2Se6", "space_group": "C2/m", "property": "magnetic ground state among collinear orders", "method": {"name": "r²SCAN+rVV10", "program": "dft", "known_error": "On compounds of Ce, Yb and the actinides in our tests, it told rightly whether a magnet has a net moment or is an antiferromagnet in 29 of 41, and gave moments to 30 of 43 that have no magnetic order. Its competing phases and elements may have used any of our builds. Put on one zero, their energies agreed within 0.13 meV per atom in nine of ten, but about one magnetic run in fifty ended in another state."}, "notes": ["The moments are spins alone, and a site's is that within a sphere whose radius is about 0.4 of its atom's shortest bond.", "The values with spin–orbit coupling rest on a further run, with no atom moved and the spins started along c. All the others leave it out. A small change in Ce's spin doesn't show that the coupling matters little.", "r²SCAN leaves the 4f electron of trivalent Ce at the Fermi level, which can make an insulator a metal. A partly filled 4f shell has several states in r²SCAN, and a calculation can end in one that is up to 0.1 eV per atom above the lowest.", "The ground state's two gaps alone don't show whether spin–orbit coupling has inverted the bands.", "With spin–orbit coupling a gap in r²SCAN+rVV10 is usually too narrow, unless the bands are inverted, so it needn't be nearer the real one than the gap without.", "The moment on Ce is the spin alone, without the orbital moment, which opposes the spin and is usually larger."], "caution": "Some of these results are doubtful; see the notes after them.", "values": {"magnetic_order": "ferromagnetic", "kind_of_order_is_decided_in_this_method": false, "net_moment_μB_per_formula_unit": 1.0, "magnetisation_T": 0.029, "site_moments_μB": {"Ce": 1.02}, "with_spin_orbit": {"sizes_of_spin_moments_μB": {"Ce": 1.01}, "net_spin_moment_μB_per_formula_unit": 0.99}, "without_it_on_the_same_k_points": {"sizes_of_spin_moments_μB": {"Ce": 1.0}, "net_spin_moment_μB_per_formula_unit": 1.0}, "list_of_orders": [{"order": "spins opposed in 2/3 of the Ce–Ce pairs at 7.52 Å and all at 8.70 Å", "energy_meV_per_magnetic_atom": -64}, {"order": "spins opposed in 2/3 of the Ce–Ce pairs at 7.52 Å and none at 8.70 Å", "energy_meV_per_magnetic_atom": -0.5}, {"order": "parallel spins", "energy_meV_per_magnetic_atom": 0}, {"order": "spins opposed in none of the Ce–Ce pairs at 7.52 Å and all at 8.70 Å", "energy_meV_per_magnetic_atom": 0.0}]}, "structure": {"cell": {"a": 7.523, "b": 13.037, "c": 8.696, "beta": 106.74}, "sites": [["Cs", "2a", 0, 0, 0], ["Cs", "4g", 0, 0.3334, 0], ["Ce", "2d", 0, 0.5, 0.5], ["Bi", "4h", 0, 0.1668, 0.5], ["Se", "4i", 0.2283, 0, 0.6926], ["Se", "8j", 0.2325, 0.3318, 0.6934]], "relaxed_in": "r²SCAN+rVV10", "starting_structure": "a calculated one from the Alexandria database"}, "ground_state": {"method": "r²SCAN+rVV10", "program": "dft", "energy_above_hull_meV_per_atom": 0}, "notes_on_the_results": {"notes": ["By their coarse meshes of k-points, the list's energies can be several meV off.", "The magnetic order is undecided, since the lowest states are too close to rank with confidence. One of them has opposed spins and no net moment, and the values are for another.", "This is the lowest state found from seven collinear starts. The list's distances and energies, per Ce, are from rougher runs with fewer k-points, on the structure relaxed from parallel spins. With the full k-points, and relaxed only where that promised a gain, the best other state lies 0.9 meV per Ce higher. The list leaves out further states, from −0.8 up.", "The rougher runs and the final ones disagree by far more than their k-points explain, so they probably reached different fillings of the orbitals. So the differences from parallel spins in the list aren't couplings of the spins, and the order is in doubt.", "Beside the open 4f shell of trivalent Ce, the gap in r²SCAN+rVV10 usually opens at the 4f levels, and one of this size was typically a third of HSE06's in our tests."]}}